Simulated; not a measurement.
{"formula": "Y2Mo3O12", "space_group": "Pbcn", "property": "surface energy and band edges", "of": {"face": "(0 1 0)", "termination": "2 O, with 2 O at 0.10 Å, Mo at 1.02 Å and 2 Mo at 1.84 Å beneath it as cut"}, "method": {"name": "r²SCAN on a slab, with HSE06 for the band edges that are marked so", "program": "dft", "known_error": "In our tests on ten faces, ionisation energies were on average 0.4 eV off in HSE06 and 0.8 in r²SCAN, and up to 1.1 and 1.7 too low (MgO), and seven faces' affinities 0.3 and 0.4 eV off on average, and up to 0.9 and 1.2; the surface energy is untested."}, "notes": ["The band edges are the crystal's own, and leave out the face's states in the gap.", "The cut isn't flat, but goes round some atoms.", "The cut breaks 5.6 Y–O (2.24 to 2.26 Å) bonds per nm², for the two new faces together.", "The slab is bare and stoichiometric. A learned potential (PET-OMat) chose its cut and starting positions, from which r²SCAN relaxed it, with its middle held. A reconstruction may have been missed.", "The remaining notes are on the crystal's structure and ground state.", "A real form can lie above another if it is made at high pressure or temperature. DFT can also misrank two forms, as r²SCAN puts rutile above anatase, and hcp Co above bcc.", "In a wide-gap oxide of Ti, V, Nb, Ta, Mo or W, the gap in r²SCAN is typically 0 to 15% below the measured edge of absorption, by our tests."], "caution": "The crystal's structure or ground state is in some doubt; see the notes after the results.", "values": {"surface_energy_J_per_m2": 0.6, "ionisation_energy_eV": 9.76, "electron_affinity_eV": 5.35, "ionisation_energy_hse06_eV": 10.58, "electron_affinity_hse06_eV": 5.1, "gap_at_face_eV": 2.32, "filled_surface_states_above_valence_top_eV": 2.1, "tensile_surface_stress_averaged_over_directions_N_per_m": 0.1, "outer_atoms_move_out_from_slab_middle_A": {"O": -0.01}}, "structure": {"cell": {"a": 13.981, "b": 10.019, "c": 10.128}, "sites": [["Y", "8d", 0.118, 0.2492, 0.0327], ["Mo", "4c", 0, 0.974, 0.25], ["Mo", "8d", 0.1434, 0.3924, 0.3838], ["O", "8d", 0.0329, 0.3214, 0.4286], ["O", "8d", 0.0606, 0.1273, 0.865], ["O", "8d", 0.0835, 0.0762, 0.1675], ["O", "8d", 0.1395, 0.4338, 0.9111], ["O", "8d", 0.1645, 0.361, 0.215], ["O", "8d", 0.2353, 0.3212, 0.4802]], "relaxed_in": "r²SCAN", "starting_structure": "a calculated one from the Materials Project", "slab": {"atoms": 204, "thickness_A": 30.1, "surface_cell": {"a": 10.13, "b": 13.98, "gamma": 90.0}}}, "ground_state": {"method": "r²SCAN", "program": "dft", "energy_above_hull_meV_per_atom": 8, "magnetic_order": "none"}, "notes_on_the_results": {"notes": ["The remaining notes are on the crystal's structure and ground state.", "The crystal lies 8 meV per atom above another structure of this formula, one built by analogy with a form of Sm₂Mo₃O₁₂, in space group C2/c."]}, "run_times": {"this_property": ["The learned potential PET-OMat, first guess at the structure, which DFT may not use (68 atoms): 16 s on 4 vCPUs (AMD EPYC).", "The learned potential PET-OMat, screening and relaxations of candidate slabs, 6 runs: from 10 s (at most 128 atoms) to 18 min (at most 200 atoms, 8 faces) on 16 vCPUs, summing to 40 min.", "r²SCAN relaxation in a fixed cell, 8 runs (4 k-points, cell with vacuum): from 43 s (68 atoms, 6 steps) to 9.2 min (204 atoms, 10 steps) on 16 vCPUs (AMD EPYC), summing to 44 min.", "r²SCAN single point, 15 runs: from 18 s (68 atoms, 2×2×2 k-mesh) to 3.3 min (204 atoms, 4 k-points, cell with vacuum) on 16 vCPUs (AMD EPYC), summing to 17 min.", "r²SCAN single point with band energies, 6 runs: from 15 s (68 atoms, 4 k-points, bands at 1 k-point) to 7.0 min (204 atoms, 4 k-points, bands at 14 k-points, cell with vacuum) on 16 vCPUs (AMD EPYC), summing to 23 min.", "HSE06 single point with band energies (68 atoms, 4 k-points, bands at 3 k-points): 71 s on 32 vCPUs (AMD EPYC).", "HSE06 single point (68 atoms, 4 k-points, cell with vacuum): 94 min on 16 vCPUs (AMD EPYC).", "HSE06 single point, 3 runs (136 atoms, cell with vacuum): from 77 min (1 k-point) to 2.0 h (2 k-points) on 32 vCPUs (Intel Xeon), summing to 5.0 h.", "Together these used 219 vCPU-hours.", "These runs were for 4 cuts of its faces together."]}}